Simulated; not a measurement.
{"series": "A free film of HfO2 with faces that come from the fluorite cube's {100}, 5 layers of cations thick, at its crystal's own lattice, bare", "what_changes": "the phase and its face", "about": "These values are gathered from the members' own records, and the series may have further members that aren't given here. A pair of members is compared in the methods that have both. The methods disagree on it if two put it in opposite orders, each by more than any stated margin, and it's otherwise too close to tell if one is within that margin. Signs are counted likewise. A percentage is null where the mean size is within the margin. Agreement between methods doesn't show that they're right.", "quantities": [{"quantity": "the mean surface energy of its two faces, in J/m²", "methods_and_checks": ["Single points, in VASP unless another code is named, on r²SCAN+rVV10 structures that the learned potential PET-MAD searched, at 0 K with static nuclei. One-shot HSE06 is HSE06's energy and levels on r²SCAN+rVV10's orbitals, without self-consistency. r²SCAN+rVV10's bare surface energies, as means over Wulff shapes, against 17 measured on oxides, nearly all by calorimetry on powders: 28% off on average (our mark is 25%), and 7 are too large in size; the changes between them are 79% off (mark 50%), and 37 of 49 go the right way. This missed our marks. The measurements disagree too: monoclinic ZrO2 has 3.45 J/m² by its heat of solution (Radha et al., 2009), and 1.93 by that of adsorbing water (Drazin and Castro, 2015). r²SCAN+rVV10's shifts of the outer atoms, against 18 from diffraction on TiO2, Al2O3, MgO and ZnO: 64% off on average (our mark is 40%), and 12 are too large in size; 16 of 18 have the right sign. This missed our marks. A search with twice the effort, from another seed, found a lower form, by over 0.02 J/m², in 0 of 40 bare films that keep their phase. The largest gain was 0.00 J/m², or 0% of their mean surface energy. The records give the forms so found, but a film with no such start may have missed as much."], "members": [{"member": "antipolar orthorhombic (Pbca), (001)", "note": "A film that we count as having left this phase is 0.18 J/m² lower in r²SCAN+rVV10. Any faces with which it leaves its phase are passed over, so its faces needn't be those that it has at other thicknesses. It was cut through a plane of cations, which left at least one face grooved or stepped, with its outer plane only partly filled. Its layers here are equal groups of cations in order of their heights as cut, and one may span two planes.", "r²SCAN+rVV10": 2.212, "r²SCAN": 1.929, "PBEsol": 1.774, "LDA": 2.019, "one-shot HSE06": 1.76}, {"member": "antipolar orthorhombic (Pbca), (010)", "note": "A film that we count as having left this phase is 0.19 J/m² lower in r²SCAN+rVV10. Any faces with which it leaves its phase are passed over, so its faces needn't be those that it has at other thicknesses.", "r²SCAN+rVV10": 2.232, "r²SCAN": 1.956, "PBEsol": 1.816, "LDA": 2.039, "one-shot HSE06": 1.766}, {"member": "antipolar orthorhombic (Pbca), (100)", "note": "A film that we count as having left this phase is 0.49 J/m² lower in r²SCAN+rVV10. Any faces with which it leaves its phase are passed over, so its faces needn't be those that it has at other thicknesses. Its cut leaves two unlike faces.", "r²SCAN+rVV10": 2.454, "r²SCAN": 2.176, "PBEsol": 2.04, "LDA": 2.316, "one-shot HSE06": 2.007, "HSE06": 2.0}, {"member": "cubic (Fm-3m), (100)", "note": "It keeps its phase only while its symmetry is held.", "r²SCAN+rVV10": 2.194, "r²SCAN": 1.897, "PBEsol": 1.837, "LDA": 2.17, "one-shot HSE06": 1.77, "HSE06": 1.765}, {"member": "monoclinic (P2₁/c), (001)", "r²SCAN+rVV10": 2.025, "r²SCAN": 1.761, "PBEsol": 1.694, "LDA": 1.982, "one-shot HSE06": 1.611, "HSE06": 1.607}, {"member": "monoclinic (P2₁/c), (010)", "note": "It narrowly fails our marks itself, but is counted as keeping its phase, since it has a thicker film's faces.", "r²SCAN+rVV10": 1.795, "r²SCAN": 1.568, "PBEsol": 1.481, "LDA": 1.728, "one-shot HSE06": 1.441, "HSE06": 1.44}, {"member": "monoclinic (P2₁/c), (100)", "note": "Its cut leaves two unlike faces.", "r²SCAN+rVV10": 2.427, "r²SCAN": 2.184, "PBEsol": 2.038, "LDA": 2.293, "one-shot HSE06": 2.042, "HSE06": 2.037}, {"member": "non-polar orthorhombic (Pbcn), (001)", "r²SCAN+rVV10": 2.028, "r²SCAN": 1.804, "PBEsol": 1.677, "LDA": 1.879, "one-shot HSE06": 1.66, "HSE06": 1.655}, {"member": "non-polar orthorhombic (Pbcn), (010)", "r²SCAN+rVV10": 1.744, "r²SCAN": 1.533, "PBEsol": 1.422, "LDA": 1.626, "one-shot HSE06": 1.417, "HSE06": 1.414}, {"member": "non-polar orthorhombic (Pbcn), (100)", "note": "A film that we count as having left this phase is 0.45 J/m² lower in r²SCAN+rVV10. Any faces with which it leaves its phase are passed over, so its faces needn't be those that it has at other thicknesses.", "r²SCAN+rVV10": 2.346, "r²SCAN": 2.116, "PBEsol": 1.931, "LDA": 2.126, "one-shot HSE06": 1.949, "HSE06": 1.941}, {"member": "polar orthorhombic (Pca2₁), (001)", "note": "It has left its phase, as it was cut."}, {"member": "polar orthorhombic (Pca2₁), (010)", "note": "A film that we count as having left this phase is 0.50 J/m² lower in r²SCAN+rVV10. Any faces with which it leaves its phase are passed over, so its faces needn't be those that it has at other thicknesses. Its cut leaves two unlike faces.", "r²SCAN+rVV10": 2.403, "r²SCAN": 2.125, "PBEsol": 2.001, "LDA": 2.28, "one-shot HSE06": 1.97, "HSE06": 1.963}, {"member": "polar orthorhombic (Pca2₁), (100)", "r²SCAN+rVV10": 1.971, "r²SCAN": 1.687, "PBEsol": 1.62, "LDA": 1.899, "one-shot HSE06": 1.517, "HSE06": 1.511}, {"member": "polar orthorhombic (Pmn2₁), (010)", "note": "The levels' k-mesh misses the film's lowest empty level, so its electron affinity and gap aren't given. Its cut leaves two unlike faces.", "r²SCAN+rVV10": 1.881, "r²SCAN": 1.596, "PBEsol": 1.528, "LDA": 1.822, "one-shot HSE06": 1.42, "HSE06": 1.416}, {"member": "polar orthorhombic (Pmn2₁), (101)", "note": "It has left its phase, as it was cut."}, {"member": "tetragonal (P4₂/nmc), (001)", "note": "A film that we count as having left this phase is 0.13 J/m² lower in r²SCAN+rVV10. Any faces with which it leaves its phase are passed over, so its faces needn't be those that it has at other thicknesses.", "r²SCAN+rVV10": 1.765, "r²SCAN": 1.48, "PBEsol": 1.437, "LDA": 1.74, "one-shot HSE06": 1.332, "HSE06": 1.328}, {"member": "tetragonal (P4₂/nmc), (110)", "note": "It keeps its phase only while its symmetry is held.", "r²SCAN+rVV10": 2.373, "r²SCAN": 2.089, "PBEsol": 2.006, "LDA": 2.332, "one-shot HSE06": 1.954, "HSE06": 1.95, "PBEsol in Quantum ESPRESSO": 2.017}], "agreement": {"margin": 0.02, "all methods": {"on_each_member's_sign": {"agree": 15, "disagree": 0}, "on_each_pair's_order": {"agree": 88, "disagree": 10, "too_close_to_tell": 7}}, "r²SCAN against r²SCAN+rVV10": {"on_each_member's_sign": {"agree": 15, "disagree": 0}, "on_each_pair's_order": {"agree": 98, "disagree": 2, "too_close_to_tell": 5}, "mean_difference": -0.263, "mean_absolute_difference_as_percent_of_the_mean_size": 12.4, "mean_absolute_difference_in_changes_between_members_as_percent_of_their_mean_size": 10.4}, "PBEsol against r²SCAN+rVV10": {"on_each_member's_sign": {"agree": 15, "disagree": 0}, "on_each_pair's_order": {"agree": 98, "disagree": 1, "too_close_to_tell": 6}, "mean_difference": -0.37, "mean_absolute_difference_as_percent_of_the_mean_size": 17.4, "mean_absolute_difference_in_changes_between_members_as_percent_of_their_mean_size": 15.6}, "LDA against r²SCAN+rVV10": {"on_each_member's_sign": {"agree": 15, "disagree": 0}, "on_each_pair's_order": {"agree": 94, "disagree": 4, "too_close_to_tell": 7}, "mean_difference": -0.107, "mean_absolute_difference_as_percent_of_the_mean_size": 5.0, "mean_absolute_difference_in_changes_between_members_as_percent_of_their_mean_size": 25.4}, "one-shot HSE06 against r²SCAN+rVV10": {"on_each_member's_sign": {"agree": 15, "disagree": 0}, "on_each_pair's_order": {"agree": 95, "disagree": 3, "too_close_to_tell": 7}, "mean_difference": -0.416, "mean_absolute_difference_as_percent_of_the_mean_size": 19.6, "mean_absolute_difference_in_changes_between_members_as_percent_of_their_mean_size": 16.0}, "HSE06 against r²SCAN+rVV10": {"on_each_member's_sign": {"agree": 13, "disagree": 0}, "on_each_pair's_order": {"agree": 71, "disagree": 3, "too_close_to_tell": 4}, "mean_difference": -0.414, "mean_absolute_difference_as_percent_of_the_mean_size": 19.6, "mean_absolute_difference_in_changes_between_members_as_percent_of_their_mean_size": 15.2}}}, {"quantity": "the film's energy over the compound's usual crystal, in meV per cation", "methods_and_checks": ["Single points, in VASP unless another code is named, on r²SCAN+rVV10 structures that the learned potential PET-MAD searched, at 0 K with static nuclei. One-shot HSE06 is HSE06's energy and levels on r²SCAN+rVV10's orbitals, without self-consistency. r²SCAN+rVV10's bare surface energies, as means over Wulff shapes, against 17 measured on oxides, nearly all by calorimetry on powders: 28% off on average (our mark is 25%), and 7 are too large in size; the changes between them are 79% off (mark 50%), and 37 of 49 go the right way. This missed our marks. The measurements disagree too: monoclinic ZrO2 has 3.45 J/m² by its heat of solution (Radha et al., 2009), and 1.93 by that of adsorbing water (Drazin and Castro, 2015). r²SCAN+rVV10's shifts of the outer atoms, against 18 from diffraction on TiO2, Al2O3, MgO and ZnO: 64% off on average (our mark is 40%), and 12 are too large in size; 16 of 18 have the right sign. This missed our marks. A search with twice the effort, from another seed, found a lower form, by over 0.02 J/m², in 0 of 40 bare films that keep their phase. The largest gain was 0.00 J/m², or 0% of their mean surface energy. The records give the forms so found, but a film with no such start may have missed as much."], "members": [{"member": "antipolar orthorhombic (Pbca), (001)", "note": "A film that we count as having left this phase is 0.18 J/m² lower in r²SCAN+rVV10. Any faces with which it leaves its phase are passed over, so its faces needn't be those that it has at other thicknesses. It was cut through a plane of cations, which left at least one face grooved or stepped, with its outer plane only partly filled. Its layers here are equal groups of cations in order of their heights as cut, and one may span two planes.", "r²SCAN+rVV10": 742.4, "r²SCAN": 670.5, "PBEsol": 618.5, "LDA": 684.6, "one-shot HSE06": 628.4}, {"member": "antipolar orthorhombic (Pbca), (010)", "note": "A film that we count as having left this phase is 0.19 J/m² lower in r²SCAN+rVV10. Any faces with which it leaves its phase are passed over, so its faces needn't be those that it has at other thicknesses.", "r²SCAN+rVV10": 724.6, "r²SCAN": 658.2, "PBEsol": 612.4, "LDA": 668.9, "one-shot HSE06": 611.2}, {"member": "antipolar orthorhombic (Pbca), (100)", "note": "A film that we count as having left this phase is 0.49 J/m² lower in r²SCAN+rVV10. Any faces with which it leaves its phase are passed over, so its faces needn't be those that it has at other thicknesses. Its cut leaves two unlike faces.", "r²SCAN+rVV10": 829.5, "r²SCAN": 758.2, "PBEsol": 711.8, "LDA": 789.0, "one-shot HSE06": 715.7, "HSE06": 714.2}, {"member": "cubic (Fm-3m), (100)", "note": "It keeps its phase only while its symmetry is held.", "r²SCAN+rVV10": 898.8, "r²SCAN": 834.7, "PBEsol": 785.8, "LDA": 853.9, "one-shot HSE06": 799.4, "HSE06": 796.8}, {"member": "monoclinic (P2₁/c), (001)", "r²SCAN+rVV10": 666.3, "r²SCAN": 579.6, "PBEsol": 557.6, "LDA": 652.3, "one-shot HSE06": 530.3, "HSE06": 528.9}, {"member": "monoclinic (P2₁/c), (010)", "note": "It narrowly fails our marks itself, but is counted as keeping its phase, since it has a thicker film's faces.", "r²SCAN+rVV10": 590.5, "r²SCAN": 515.9, "PBEsol": 487.2, "LDA": 568.5, "one-shot HSE06": 474.1, "HSE06": 473.7}, {"member": "monoclinic (P2₁/c), (100)", "note": "Its cut leaves two unlike faces.", "r²SCAN+rVV10": 824.1, "r²SCAN": 741.5, "PBEsol": 692.2, "LDA": 778.7, "one-shot HSE06": 693.6, "HSE06": 691.8}, {"member": "non-polar orthorhombic (Pbcn), (001)", "r²SCAN+rVV10": 828.3, "r²SCAN": 722.6, "PBEsol": 718.5, "LDA": 841.0, "one-shot HSE06": 644.9, "HSE06": 643.3}, {"member": "non-polar orthorhombic (Pbcn), (010)", "r²SCAN+rVV10": 675.6, "r²SCAN": 580.8, "PBEsol": 585.7, "LDA": 702.4, "one-shot HSE06": 516.4, "HSE06": 515.5}, {"member": "non-polar orthorhombic (Pbcn), (100)", "note": "A film that we count as having left this phase is 0.45 J/m² lower in r²SCAN+rVV10. Any faces with which it leaves its phase are passed over, so its faces needn't be those that it has at other thicknesses.", "r²SCAN+rVV10": 990.4, "r²SCAN": 877.3, "PBEsol": 849.1, "LDA": 973.1, "one-shot HSE06": 788.1, "HSE06": 785.2}, {"member": "polar orthorhombic (Pca2₁), (001)", "note": "It has left its phase, as it was cut.", "r²SCAN+rVV10": 707.6, "r²SCAN": 619.3, "PBEsol": 598.1, "LDA": 697.6, "one-shot HSE06": 564.6, "HSE06": 562.8}, {"member": "polar orthorhombic (Pca2₁), (010)", "note": "A film that we count as having left this phase is 0.50 J/m² lower in r²SCAN+rVV10. Any faces with which it leaves its phase are passed over, so its faces needn't be those that it has at other thicknesses. Its cut leaves two unlike faces.", "r²SCAN+rVV10": 834.4, "r²SCAN": 760.0, "PBEsol": 717.4, "LDA": 797.8, "one-shot HSE06": 719.2, "HSE06": 717.6}, {"member": "polar orthorhombic (Pca2₁), (100)", "r²SCAN+rVV10": 666.4, "r²SCAN": 593.8, "PBEsol": 570.9, "LDA": 647.6, "one-shot HSE06": 550.3, "HSE06": 548.8}, {"member": "polar orthorhombic (Pmn2₁), (010)", "note": "The levels' k-mesh misses the film's lowest empty level, so its electron affinity and gap aren't given. Its cut leaves two unlike faces.", "r²SCAN+rVV10": 715.7, "r²SCAN": 639.1, "PBEsol": 607.3, "LDA": 687.8, "one-shot HSE06": 593.5, "HSE06": 591.5}, {"member": "polar orthorhombic (Pmn2₁), (101)", "note": "It has left its phase, as it was cut.", "r²SCAN+rVV10": 688.3, "r²SCAN": 601.1, "PBEsol": 580.0, "LDA": 676.5, "one-shot HSE06": 547.0, "HSE06": 545.2}, {"member": "tetragonal (P4₂/nmc), (001)", "note": "A film that we count as having left this phase is 0.13 J/m² lower in r²SCAN+rVV10. Any faces with which it leaves its phase are passed over, so its faces needn't be those that it has at other thicknesses.", "r²SCAN+rVV10": 688.0, "r²SCAN": 617.2, "PBEsol": 590.9, "LDA": 666.7, "one-shot HSE06": 578.1, "HSE06": 576.1}, {"member": "tetragonal (P4₂/nmc), (110)", "note": "It keeps its phase only while its symmetry is held.", "r²SCAN+rVV10": 897.9, "r²SCAN": 825.5, "PBEsol": 786.0, "LDA": 871.5, "one-shot HSE06": 789.6, "HSE06": 787.6}], "agreement": {"margin": 3.0, "all methods": {"on_each_member's_sign": {"agree": 17, "disagree": 0}, "on_each_pair's_order": {"agree": 110, "disagree": 23, "too_close_to_tell": 3}}, "r²SCAN against r²SCAN+rVV10": {"on_each_member's_sign": {"agree": 17, "disagree": 0}, "on_each_pair's_order": {"agree": 127, "disagree": 2, "too_close_to_tell": 7}, "mean_difference": -80.8, "mean_absolute_difference_as_percent_of_the_mean_size": 10.6, "mean_absolute_difference_in_changes_between_members_as_percent_of_their_mean_size": 12.4}, "PBEsol against r²SCAN+rVV10": {"on_each_member's_sign": {"agree": 17, "disagree": 0}, "on_each_pair's_order": {"agree": 130, "disagree": 1, "too_close_to_tell": 5}, "mean_difference": -112.0, "mean_absolute_difference_as_percent_of_the_mean_size": 14.6, "mean_absolute_difference_in_changes_between_members_as_percent_of_their_mean_size": 11.6}, "LDA against r²SCAN+rVV10": {"on_each_member's_sign": {"agree": 17, "disagree": 0}, "on_each_pair's_order": {"agree": 118, "disagree": 13, "too_close_to_tell": 5}, "mean_difference": -24.2, "mean_absolute_difference_as_percent_of_the_mean_size": 3.8, "mean_absolute_difference_in_changes_between_members_as_percent_of_their_mean_size": 20.8}, "one-shot HSE06 against r²SCAN+rVV10": {"on_each_member's_sign": {"agree": 17, "disagree": 0}, "on_each_pair's_order": {"agree": 125, "disagree": 6, "too_close_to_tell": 5}, "mean_difference": -131.0, "mean_absolute_difference_as_percent_of_the_mean_size": 17.2, "mean_absolute_difference_in_changes_between_members_as_percent_of_their_mean_size": 24.3}, "HSE06 against r²SCAN+rVV10": {"on_each_member's_sign": {"agree": 15, "disagree": 0}, "on_each_pair's_order": {"agree": 94, "disagree": 6, "too_close_to_tell": 5}, "mean_difference": -135.0, "mean_absolute_difference_as_percent_of_the_mean_size": 17.6, "mean_absolute_difference_in_changes_between_members_as_percent_of_their_mean_size": 24.4}}}, {"quantity": "the film's gap, in eV", "methods_and_checks": ["Single points, in VASP unless another code is named, on r²SCAN+rVV10 structures that the learned potential PET-MAD searched, at 0 K with static nuclei. One-shot HSE06 is HSE06's energy and levels on r²SCAN+rVV10's orbitals, without self-consistency. The crystals' ionisation energies in HSE06, one-shot or self-consistent, against 9 from photoemission on oxides and GaN: 7% off on average (our mark is 10%), and 3 are too large in size; the changes between them are 71% off (mark 50%), and 24 of 27 go the right way. This missed our marks. A search with twice the effort, from another seed, found a lower form, by over 0.02 J/m², in 0 of 40 bare films that keep their phase. The largest gain was 0.00 J/m², or 0% of their mean surface energy. The records give the forms so found, but a film with no such start may have missed as much. One-shot gaps are wider than self-consistent ones by 10% in TiO2, 32% in CeO2, and within 5% of them in our other compounds that had both."], "members": [{"member": "antipolar orthorhombic (Pbca), (001)", "note": "A film that we count as having left this phase is 0.18 J/m² lower in r²SCAN+rVV10. Any faces with which it leaves its phase are passed over, so its faces needn't be those that it has at other thicknesses. It was cut through a plane of cations, which left at least one face grooved or stepped, with its outer plane only partly filled. Its layers here are equal groups of cations in order of their heights as cut, and one may span two planes.", "r²SCAN+rVV10": 4.01, "one-shot HSE06": 5.2}, {"member": "antipolar orthorhombic (Pbca), (010)", "note": "A film that we count as having left this phase is 0.19 J/m² lower in r²SCAN+rVV10. Any faces with which it leaves its phase are passed over, so its faces needn't be those that it has at other thicknesses.", "r²SCAN+rVV10": 4.02, "one-shot HSE06": 5.29}, {"member": "antipolar orthorhombic (Pbca), (100)", "note": "A film that we count as having left this phase is 0.49 J/m² lower in r²SCAN+rVV10. Any faces with which it leaves its phase are passed over, so its faces needn't be those that it has at other thicknesses. Its cut leaves two unlike faces.", "r²SCAN+rVV10": 4.3, "one-shot HSE06": 5.5, "HSE06": 5.39}, {"member": "cubic (Fm-3m), (100)", "note": "It keeps its phase only while its symmetry is held.", "r²SCAN+rVV10": 3.81, "one-shot HSE06": 5.05, "HSE06": 4.98}, {"member": "monoclinic (P2₁/c), (001)", "r²SCAN+rVV10": 4.18, "one-shot HSE06": 5.39, "HSE06": 5.26}, {"member": "monoclinic (P2₁/c), (010)", "note": "It narrowly fails our marks itself, but is counted as keeping its phase, since it has a thicker film's faces.", "r²SCAN+rVV10": 3.9, "one-shot HSE06": 5.1, "HSE06": 5.01}, {"member": "monoclinic (P2₁/c), (100)", "note": "Its cut leaves two unlike faces.", "r²SCAN+rVV10": 4.24, "one-shot HSE06": 5.42, "HSE06": 5.31}, {"member": "non-polar orthorhombic (Pbcn), (001)", "r²SCAN+rVV10": 4.07, "one-shot HSE06": 5.18, "HSE06": 5.08}, {"member": "non-polar orthorhombic (Pbcn), (010)", "r²SCAN+rVV10": 4.65, "one-shot HSE06": 5.9, "HSE06": 5.78}, {"member": "non-polar orthorhombic (Pbcn), (100)", "note": "A film that we count as having left this phase is 0.45 J/m² lower in r²SCAN+rVV10. Any faces with which it leaves its phase are passed over, so its faces needn't be those that it has at other thicknesses.", "r²SCAN+rVV10": 4.5, "one-shot HSE06": 5.59, "HSE06": 5.51}, {"member": "polar orthorhombic (Pca2₁), (001)", "note": "It has left its phase, as it was cut.", "r²SCAN+rVV10": 4.18, "one-shot HSE06": 5.41, "HSE06": 5.28}, {"member": "polar orthorhombic (Pca2₁), (010)", "note": "A film that we count as having left this phase is 0.50 J/m² lower in r²SCAN+rVV10. Any faces with which it leaves its phase are passed over, so its faces needn't be those that it has at other thicknesses. Its cut leaves two unlike faces.", "r²SCAN+rVV10": 4.05, "one-shot HSE06": 5.26, "HSE06": 5.15}, {"member": "polar orthorhombic (Pca2₁), (100)", "r²SCAN+rVV10": 4.3, "one-shot HSE06": 5.55, "HSE06": 5.43}, {"member": "polar orthorhombic (Pmn2₁), (010)", "note": "The levels' k-mesh misses the film's lowest empty level, so its electron affinity and gap aren't given. Its cut leaves two unlike faces."}, {"member": "polar orthorhombic (Pmn2₁), (101)", "note": "It has left its phase, as it was cut.", "r²SCAN+rVV10": 4.21, "one-shot HSE06": 5.43, "HSE06": 5.31}, {"member": "tetragonal (P4₂/nmc), (001)", "note": "A film that we count as having left this phase is 0.13 J/m² lower in r²SCAN+rVV10. Any faces with which it leaves its phase are passed over, so its faces needn't be those that it has at other thicknesses.", "r²SCAN+rVV10": 4.21, "one-shot HSE06": 5.48, "HSE06": 5.36}, {"member": "tetragonal (P4₂/nmc), (110)", "note": "It keeps its phase only while its symmetry is held.", "r²SCAN+rVV10": 3.87, "one-shot HSE06": 5.14, "HSE06": 5.02}], "agreement": {"margin": 0.05, "all methods": {"on_each_member's_sign": {"agree": 16, "disagree": 0}, "on_each_pair's_order": {"agree": 97, "disagree": 0, "too_close_to_tell": 23}}, "one-shot HSE06 against r²SCAN+rVV10": {"on_each_member's_sign": {"agree": 16, "disagree": 0}, "on_each_pair's_order": {"agree": 98, "disagree": 0, "too_close_to_tell": 22}, "mean_difference": 1.21, "mean_absolute_difference_as_percent_of_the_mean_size": 29.2, "mean_absolute_difference_in_changes_between_members_as_percent_of_their_mean_size": 22.7}, "HSE06 against r²SCAN+rVV10": {"on_each_member's_sign": {"agree": 14, "disagree": 0}, "on_each_pair's_order": {"agree": 75, "disagree": 0, "too_close_to_tell": 16}, "mean_difference": 1.1, "mean_absolute_difference_as_percent_of_the_mean_size": 26.3, "mean_absolute_difference_in_changes_between_members_as_percent_of_their_mean_size": 20.4}}}, {"quantity": "the crystal's ionisation energy through the film's faces, as their mean, in eV", "methods_and_checks": ["Single points, in VASP unless another code is named, on r²SCAN+rVV10 structures that the learned potential PET-MAD searched, at 0 K with static nuclei. One-shot HSE06 is HSE06's energy and levels on r²SCAN+rVV10's orbitals, without self-consistency. The crystals' ionisation energies in HSE06, one-shot or self-consistent, against 9 from photoemission on oxides and GaN: 7% off on average (our mark is 10%), and 3 are too large in size; the changes between them are 71% off (mark 50%), and 24 of 27 go the right way. This missed our marks. A search with twice the effort, from another seed, found a lower form, by over 0.02 J/m², in 0 of 40 bare films that keep their phase. The largest gain was 0.00 J/m², or 0% of their mean surface energy. The records give the forms so found, but a film with no such start may have missed as much. One-shot gaps are wider than self-consistent ones by 10% in TiO2, 32% in CeO2, and within 5% of them in our other compounds that had both."], "members": [{"member": "antipolar orthorhombic (Pbca), (001)", "note": "A film that we count as having left this phase is 0.18 J/m² lower in r²SCAN+rVV10. Any faces with which it leaves its phase are passed over, so its faces needn't be those that it has at other thicknesses. It was cut through a plane of cations, which left at least one face grooved or stepped, with its outer plane only partly filled. Its layers here are equal groups of cations in order of their heights as cut, and one may span two planes.", "r²SCAN+rVV10": 7.85, "one-shot HSE06": 8.61}, {"member": "antipolar orthorhombic (Pbca), (010)", "note": "A film that we count as having left this phase is 0.19 J/m² lower in r²SCAN+rVV10. Any faces with which it leaves its phase are passed over, so its faces needn't be those that it has at other thicknesses.", "r²SCAN+rVV10": 9.29, "one-shot HSE06": 10.05}, {"member": "antipolar orthorhombic (Pbca), (100)", "note": "A film that we count as having left this phase is 0.49 J/m² lower in r²SCAN+rVV10. Any faces with which it leaves its phase are passed over, so its faces needn't be those that it has at other thicknesses. Its cut leaves two unlike faces.", "r²SCAN+rVV10": 7.86, "one-shot HSE06": 8.62, "HSE06": 8.6}, {"member": "cubic (Fm-3m), (100)", "note": "It keeps its phase only while its symmetry is held.", "r²SCAN+rVV10": 8.06, "one-shot HSE06": 8.76, "HSE06": 8.81}, {"member": "monoclinic (P2₁/c), (001)", "r²SCAN+rVV10": 7.78, "one-shot HSE06": 8.52, "HSE06": 8.5}, {"member": "monoclinic (P2₁/c), (010)", "note": "It narrowly fails our marks itself, but is counted as keeping its phase, since it has a thicker film's faces.", "r²SCAN+rVV10": 8.24, "one-shot HSE06": 8.97, "HSE06": 8.99}, {"member": "monoclinic (P2₁/c), (100)", "note": "Its cut leaves two unlike faces.", "r²SCAN+rVV10": 7.81, "one-shot HSE06": 8.55, "HSE06": 8.55}, {"member": "non-polar orthorhombic (Pbcn), (001)", "r²SCAN+rVV10": 7.67, "one-shot HSE06": 8.42, "HSE06": 8.4}, {"member": "non-polar orthorhombic (Pbcn), (010)", "r²SCAN+rVV10": 7.83, "one-shot HSE06": 8.58, "HSE06": 8.55}, {"member": "non-polar orthorhombic (Pbcn), (100)", "note": "A film that we count as having left this phase is 0.45 J/m² lower in r²SCAN+rVV10. Any faces with which it leaves its phase are passed over, so its faces needn't be those that it has at other thicknesses.", "r²SCAN+rVV10": 8.15, "one-shot HSE06": 8.88, "HSE06": 8.88}, {"member": "polar orthorhombic (Pca2₁), (001)", "note": "It has left its phase, as it was cut."}, {"member": "polar orthorhombic (Pca2₁), (010)", "note": "A film that we count as having left this phase is 0.50 J/m² lower in r²SCAN+rVV10. Any faces with which it leaves its phase are passed over, so its faces needn't be those that it has at other thicknesses. Its cut leaves two unlike faces.", "r²SCAN+rVV10": 7.8, "one-shot HSE06": 8.56, "HSE06": 8.56}, {"member": "polar orthorhombic (Pca2₁), (100)", "r²SCAN+rVV10": 8.02, "one-shot HSE06": 8.78, "HSE06": 8.77}, {"member": "polar orthorhombic (Pmn2₁), (010)", "note": "The levels' k-mesh misses the film's lowest empty level, so its electron affinity and gap aren't given. Its cut leaves two unlike faces.", "r²SCAN+rVV10": 8.1, "one-shot HSE06": 8.86, "HSE06": 8.85}, {"member": "polar orthorhombic (Pmn2₁), (101)", "note": "It has left its phase, as it was cut."}, {"member": "tetragonal (P4₂/nmc), (001)", "note": "A film that we count as having left this phase is 0.13 J/m² lower in r²SCAN+rVV10. Any faces with which it leaves its phase are passed over, so its faces needn't be those that it has at other thicknesses.", "r²SCAN+rVV10": 8.28, "one-shot HSE06": 9.0, "HSE06": 9.02}, {"member": "tetragonal (P4₂/nmc), (110)", "note": "It keeps its phase only while its symmetry is held.", "r²SCAN+rVV10": 8.28, "one-shot HSE06": 8.99, "HSE06": 9.02}], "agreement": {"margin": 0.05, "all methods": {"on_each_member's_sign": {"agree": 15, "disagree": 0}, "on_each_pair's_order": {"agree": 86, "disagree": 0, "too_close_to_tell": 19}}, "one-shot HSE06 against r²SCAN+rVV10": {"on_each_member's_sign": {"agree": 15, "disagree": 0}, "on_each_pair's_order": {"agree": 87, "disagree": 0, "too_close_to_tell": 18}, "mean_difference": 0.742, "mean_absolute_difference_as_percent_of_the_mean_size": 9.2, "mean_absolute_difference_in_changes_between_members_as_percent_of_their_mean_size": 5.9}, "HSE06 against r²SCAN+rVV10": {"on_each_member's_sign": {"agree": 13, "disagree": 0}, "on_each_pair's_order": {"agree": 63, "disagree": 0, "too_close_to_tell": 15}, "mean_difference": 0.74, "mean_absolute_difference_as_percent_of_the_mean_size": 9.3, "mean_absolute_difference_in_changes_between_members_as_percent_of_their_mean_size": 5.7}}}, {"quantity": "the mean surface stress, in N/m", "methods_and_checks": ["Single points, in VASP unless another code is named, on r²SCAN+rVV10 structures that the learned potential PET-MAD searched, at 0 K with static nuclei. One-shot HSE06 is HSE06's energy and levels on r²SCAN+rVV10's orbitals, without self-consistency. It hasn't been checked against measurements. A search with twice the effort, from another seed, found a lower form, by over 0.02 J/m², in 0 of 40 bare films that keep their phase. The largest gain was 0.00 J/m², or 0% of their mean surface energy. The records give the forms so found, but a film with no such start may have missed as much."], "members": [{"member": "antipolar orthorhombic (Pbca), (001)", "note": "A film that we count as having left this phase is 0.18 J/m² lower in r²SCAN+rVV10. Any faces with which it leaves its phase are passed over, so its faces needn't be those that it has at other thicknesses. It was cut through a plane of cations, which left at least one face grooved or stepped, with its outer plane only partly filled. Its layers here are equal groups of cations in order of their heights as cut, and one may span two planes.", "r²SCAN+rVV10": 0.13}, {"member": "antipolar orthorhombic (Pbca), (010)", "note": "A film that we count as having left this phase is 0.19 J/m² lower in r²SCAN+rVV10. Any faces with which it leaves its phase are passed over, so its faces needn't be those that it has at other thicknesses.", "r²SCAN+rVV10": -3.37}, {"member": "antipolar orthorhombic (Pbca), (100)", "note": "A film that we count as having left this phase is 0.49 J/m² lower in r²SCAN+rVV10. Any faces with which it leaves its phase are passed over, so its faces needn't be those that it has at other thicknesses. Its cut leaves two unlike faces.", "r²SCAN+rVV10": 1.3}, {"member": "cubic (Fm-3m), (100)", "note": "It keeps its phase only while its symmetry is held.", "r²SCAN+rVV10": 3.79}, {"member": "monoclinic (P2₁/c), (001)", "r²SCAN+rVV10": 3.67}, {"member": "monoclinic (P2₁/c), (010)", "note": "It narrowly fails our marks itself, but is counted as keeping its phase, since it has a thicker film's faces.", "r²SCAN+rVV10": 2.83}, {"member": "monoclinic (P2₁/c), (100)", "note": "Its cut leaves two unlike faces.", "r²SCAN+rVV10": 1.89}, {"member": "non-polar orthorhombic (Pbcn), (001)", "r²SCAN+rVV10": 0.05}, {"member": "non-polar orthorhombic (Pbcn), (010)", "r²SCAN+rVV10": 2.24}, {"member": "non-polar orthorhombic (Pbcn), (100)", "note": "A film that we count as having left this phase is 0.45 J/m² lower in r²SCAN+rVV10. Any faces with which it leaves its phase are passed over, so its faces needn't be those that it has at other thicknesses.", "r²SCAN+rVV10": -2.37}, {"member": "polar orthorhombic (Pca2₁), (001)", "note": "It has left its phase, as it was cut."}, {"member": "polar orthorhombic (Pca2₁), (010)", "note": "A film that we count as having left this phase is 0.50 J/m² lower in r²SCAN+rVV10. Any faces with which it leaves its phase are passed over, so its faces needn't be those that it has at other thicknesses. Its cut leaves two unlike faces.", "r²SCAN+rVV10": 2.21}, {"member": "polar orthorhombic (Pca2₁), (100)", "r²SCAN+rVV10": 1.14}, {"member": "polar orthorhombic (Pmn2₁), (010)", "note": "The levels' k-mesh misses the film's lowest empty level, so its electron affinity and gap aren't given. Its cut leaves two unlike faces.", "r²SCAN+rVV10": 1.64}, {"member": "polar orthorhombic (Pmn2₁), (101)", "note": "It has left its phase, as it was cut."}, {"member": "tetragonal (P4₂/nmc), (001)", "note": "A film that we count as having left this phase is 0.13 J/m² lower in r²SCAN+rVV10. Any faces with which it leaves its phase are passed over, so its faces needn't be those that it has at other thicknesses.", "r²SCAN+rVV10": 2.26}, {"member": "tetragonal (P4₂/nmc), (110)", "note": "It keeps its phase only while its symmetry is held.", "r²SCAN+rVV10": 4.98}]}, {"quantity": "the vacuum's level beside the polarisation's negative face, over that beside its positive one, in eV", "methods_and_checks": ["Single points, in VASP unless another code is named, on r²SCAN+rVV10 structures that the learned potential PET-MAD searched, at 0 K with static nuclei. One-shot HSE06 is HSE06's energy and levels on r²SCAN+rVV10's orbitals, without self-consistency. It hasn't been checked against measurements. A search with twice the effort, from another seed, found a lower form, by over 0.02 J/m², in 0 of 40 bare films that keep their phase. The largest gain was 0.00 J/m², or 0% of their mean surface energy. The records give the forms so found, but a film with no such start may have missed as much."], "members": [{"member": "polar orthorhombic (Pca2₁), (001)", "note": "It has left its phase, as it was cut.", "r²SCAN+rVV10": 0.02, "r²SCAN": 0.02, "PBEsol": 0.02, "LDA": 0.02}, {"member": "polar orthorhombic (Pmn2₁), (101)", "note": "It has left its phase, as it was cut.", "r²SCAN+rVV10": 0.04, "r²SCAN": 0.04, "PBEsol": 0.04, "LDA": 0.04}], "agreement": {"margin": 0.05, "all methods": {"on_each_member's_sign": {"agree": 0, "disagree": 0, "too_close_to_tell": 2}, "on_each_pair's_order": {"agree": 0, "disagree": 0, "too_close_to_tell": 1}}, "r²SCAN against r²SCAN+rVV10": {"on_each_member's_sign": {"agree": 0, "disagree": 0, "too_close_to_tell": 2}, "on_each_pair's_order": {"agree": 0, "disagree": 0, "too_close_to_tell": 1}, "mean_difference": 0.0, "mean_absolute_difference_as_percent_of_the_mean_size": null, "mean_absolute_difference_in_changes_between_members_as_percent_of_their_mean_size": null}, "PBEsol against r²SCAN+rVV10": {"on_each_member's_sign": {"agree": 0, "disagree": 0, "too_close_to_tell": 2}, "on_each_pair's_order": {"agree": 0, "disagree": 0, "too_close_to_tell": 1}, "mean_difference": 0.0, "mean_absolute_difference_as_percent_of_the_mean_size": null, "mean_absolute_difference_in_changes_between_members_as_percent_of_their_mean_size": null}, "LDA against r²SCAN+rVV10": {"on_each_member's_sign": {"agree": 0, "disagree": 0, "too_close_to_tell": 2}, "on_each_pair's_order": {"agree": 0, "disagree": 0, "too_close_to_tell": 1}, "mean_difference": 0.0, "mean_absolute_difference_as_percent_of_the_mean_size": null, "mean_absolute_difference_in_changes_between_members_as_percent_of_their_mean_size": null}}}, {"quantity": "the polar shift in the film's middle, as a percentage of the crystal's", "methods_and_checks": ["Single points, in VASP unless another code is named, on r²SCAN+rVV10 structures that the learned potential PET-MAD searched, at 0 K with static nuclei. One-shot HSE06 is HSE06's energy and levels on r²SCAN+rVV10's orbitals, without self-consistency. It hasn't been checked against measurements. A search with twice the effort, from another seed, found a lower form, by over 0.02 J/m², in 0 of 40 bare films that keep their phase. The largest gain was 0.00 J/m², or 0% of their mean surface energy. The records give the forms so found, but a film with no such start may have missed as much."], "members": [{"member": "polar orthorhombic (Pca2₁), (001)", "note": "It has left its phase, as it was cut."}, {"member": "polar orthorhombic (Pca2₁), (010)", "note": "A film that we count as having left this phase is 0.50 J/m² lower in r²SCAN+rVV10. Any faces with which it leaves its phase are passed over, so its faces needn't be those that it has at other thicknesses. Its cut leaves two unlike faces.", "r²SCAN+rVV10": 72.0}, {"member": "polar orthorhombic (Pca2₁), (100)", "r²SCAN+rVV10": 79.0}, {"member": "polar orthorhombic (Pmn2₁), (010)", "note": "The levels' k-mesh misses the film's lowest empty level, so its electron affinity and gap aren't given. Its cut leaves two unlike faces.", "r²SCAN+rVV10": 90.0}, {"member": "polar orthorhombic (Pmn2₁), (101)", "note": "It has left its phase, as it was cut."}]}]}